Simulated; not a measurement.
{"formula": "GaAl3P4", "space_group": "P-43m", "property": "a dopant's or impurity's charge states, levels and formation energy", "of": {"defect": "Fe on Al's site"}, "series": ["Guests on Al's site in GaAl3P4 (P-43m)", "Fe on Al's site in different crystals"], "results": {"r²SCAN": {"method": {"name": "r²SCAN supercell at one k-point, searched from several starting structures in PBEsol, corrected for its size, and set against HSE06's band edges, with the energies of the states that are stable or nearly so from a larger supercell of 96 atoms", "program": "VASP 6.6.1 for the supercells and the alignment of the band edges, and our DFT code for the host's permittivities, gap in HSE06 and competing phases, with our own scripts for the search, the relaxations and the size correction", "known_error": "As it's run here, against 45 measured levels of 3d metals on a site (19 in Si or Ge), this method was 0.21 eV off on average, or 17% of the gap (101% at worst), and mostly too high, where guessing mid-gap is 24% off. Any that it didn't find in the gap (8) count as at its edge. That missed our pass mark, since it often mistook the change from one guest to another. As it's run here, 30 levels of 3d metals were 0.19 eV from measured ones on average, or 22% of their mean depth, and mostly too high. Any that it didn't find in the gap (1) count as at its edge. The tests of the method as it's run here weren't blind: the calculation, and our rules for which values count, were refined after results on those cases had been seen, though nothing was fitted to them. With earlier builds and no larger supercell, a blind test passed our mark on 28 levels of Ti to Cu, nearly all in tetrahedral semiconductors, whose depths were 0.18 eV from measured ones on average (21% of the mean depth), though both in gaps of over 3.5 eV were 0.8 eV too high. Formation energies were checked only for 8 interstitial 3d metals in Si, and were 0.43 eV (16%) from measured ones on average, and mostly too low.", "formation_energies": "They are VASP's, all lowered by 0.02 eV, which is our DFT code's difference from it on single points at a charge of 0, each with its own elements. That is because VASP's PAW files here are lighter."}, "values": {"host_band_gap_in_HSE06_eV": 2.31, "stable_charges": [0, -1], "transition_levels": [{"charges": "0/-1", "above_valence_band_eV": 1.35, "below_conduction_band_eV": 0.95}], "formation_energy_with_fermi_level_at_valence_band_top_eV": {"+1": 1.51, "0": 1.51, "-1": 2.87, "-2": 5.36}, "formation_energy_with_fermi_level_in_mid_gap_eV": 1.51, "growth_for_these_energies": {"favours_the_defect": "most", "chemical_potentials_from_elements_at_0_K_eV": {"Fe": -0.51, "Al": -1.1}, "in_equilibrium_with": ["solid FeP from the Materials Project", "solid AlP from the Materials Project"]}, "unpaired_electrons": {"0": 5, "-1": 4}, "capture_of_a_carrier": {"charge_before": -1, "captures": "hole", "zero_phonon_line_eV": 1.36, "relaxation_energy_eV": 0.1, "mean_phonon_energy_meV": null, "huang_rhys_factor": null, "classical_barrier_to_nonradiative_capture_eV": null, "emission_peak_if_radiative_eV": 1.26, "emission_width_at_300_K_eV": 0.17}}, "bader_charges": {"method": "Bader's partition of r²SCAN's density in our DFT code, on VASP's structures and spins, in units of e. They are usually much smaller than formal charges.", "by_the_cell's_charge": {"0": {"guest": 0.95, "atom_that_it_replaces": 2.21, "nearest_neighbours": [{"element": "P", "count": 4, "mean_charge": -1.58, "in_the_perfect_crystal": -1.89}]}, "−1": {"guest": 0.81, "atom_that_it_replaces": 2.21, "nearest_neighbours": [{"element": "P", "count": 4, "mean_charge": -1.65, "in_the_perfect_crystal": -1.89}]}}}, "second_code": {"method": "Our DFT code repeated the stable states in r²SCAN as single points on VASP's structures and spins, with its own PAW files and its own energies of the elements. It then searched each for a lower electronic state, with the spin free and the atoms held. The structures, the band edges, any change in a larger supercell and any hydrogen-like estimate are taken from the first calculation, so those aren't checked.", "levels_above_valence_band": {"(0/−1)": {"VASP_eV": 1.35, "dft_eV": 1.36, "difference_as_percent_of_the_gap": 0.2}}, "formation_energy_from_the_elements_in_mid_gap": {"VASP_eV": 2.13, "dft_eV": 2.11, "difference_as_percent": -1.1}, "search_by_charge": {"0": "It found no state more than 0.05 eV lower.", "−1": "It found no state more than 0.05 eV lower."}}}, "HSE06": {"method": {"name": "HSE06 supercell at one k-point, with the atoms relaxed from where r²SCAN left them after a search in PBEsol, and corrected for its size, with r²SCAN's changes of energy in a larger supercell of 96 atoms", "program": "Our DFT code, after the semilocal runs in VASP 6.6.1, with our own scripts for the search, the relaxations and the size correction", "known_error": "As it's run here, against 45 measured levels of 3d metals on a site (19 in Si or Ge), this method was 0.18 eV off on average, or 16% of the gap (101% at worst), where guessing mid-gap is 24% off. Any that it didn't find in the gap (7) count as at its edge. That missed our pass mark, since it often mistook the change from one guest to another. As it's run here, 30 levels of 3d metals were 0.18 eV from measured ones on average, or 21% of their mean depth. Any that it didn't find in the gap (5) count as at its edge. The tests of the method as it's run here weren't blind: the calculation, and our rules for which values count, were refined after results on those cases had been seen, though nothing was fitted to them."}, "values": {"host_band_gap_eV": 2.31, "stable_charges": [0, -1], "transition_levels": [{"charges": "0/-1", "above_valence_band_eV": 1.02, "below_conduction_band_eV": 1.29}], "capture_of_a_carrier": {"charge_before": 0, "captures": "electron", "zero_phonon_line_eV": 1.29, "relaxation_energy_eV": 0.13, "mean_phonon_energy_meV": null, "huang_rhys_factor": null, "classical_barrier_to_nonradiative_capture_eV": null, "emission_peak_if_radiative_eV": 1.16, "emission_width_at_300_K_eV": 0.19}}}, "DD-RSH-CAM": {"method": {"name": "DD-RSH-CAM supercell at one k-point, with the atoms relaxed from where r²SCAN left them after a search in PBEsol, and corrected for its size, with r²SCAN's changes of energy in a larger supercell of 96 atoms", "program": "Our DFT code, after the semilocal runs in VASP 6.6.1, with our own scripts for the search, the relaxations and the size correction", "known_error": "As it's run here, against 42 measured levels of 3d metals on a site (19 in Si or Ge), this method was 0.23 eV off on average, or 19% of the gap (89% at worst), where guessing mid-gap is 24% off. Any that it didn't find in the gap (7) count as at its edge. That missed our pass mark, since it often mistook the change from one guest to another. It gave no value for 3 more. As it's run here, 27 levels of 3d metals were 0.44 eV from measured ones on average, or 51% of their mean depth. We count that as a miss. Any that it didn't find in the gap (7) count as at its edge. It gave no value for 3 more, which may be the harder ones. The tests of the method as it's run here weren't blind: the calculation, and our rules for which values count, were refined after results on those cases had been seen, though nothing was fitted to them."}, "values": {"host_band_gap_eV": 2.46, "stable_charges": [0, -1], "transition_levels": [{"charges": "0/-1", "above_valence_band_eV": 1.18, "below_conduction_band_eV": 1.28}], "capture_of_a_carrier": {"charge_before": 0, "captures": "electron", "zero_phonon_line_eV": 1.28, "relaxation_energy_eV": 0.15, "mean_phonon_energy_meV": 45, "huang_rhys_factor": 3.4, "classical_barrier_to_nonradiative_capture_eV": 2.1, "emission_peak_if_radiative_eV": 1.13, "emission_width_at_300_K_eV": 0.23}}}}, "formation_energy_from_the_elements_in_mid_gap": {"about": "The guest comes from its element at 0 K, and any atom that it replaces returns to its own, so no compound limits their chemical potentials. The Fermi level is in the middle of HSE06's gap, and each method has its own lowest charge there. The elements have r²SCAN's structures and magnetic orders in each method, but for weak moments and moves worth under 0.05 eV, and any change that r²SCAN found in a larger supercell is added in each. Unless it's noted otherwise, the r²SCAN and rev-vdW-DF2 values are VASP's, shifted by our DFT code's difference from it on single points in r²SCAN. The HSE06 value comes from the same code and supercells as its levels, with no dispersion forces. The rev-vdW-DF2 value comes from single points in VASP on r²SCAN's structures and spins, at each charge within 0.5 eV of the lowest in r²SCAN. HSE06's and rev-vdW-DF2's formation energies haven't been checked against measurements. The charge in mid-gap is 0 in r²SCAN, −1 in HSE06, 0 in rev-vdW-DF2. HSE06's value rests on elemental Fe, and a hybrid is poorly suited to a magnetic metal.", "r²SCAN": {"program": "VASP, shifted towards our DFT code", "charge": 0, "energy_eV": 2.11}, "HSE06": {"program": "our DFT code", "charge": -1, "energy_eV": 1.63, "by_charge_with_fermi_level_at_valence_band_top_eV": {"0": 1.77, "−1": 2.79}}, "rev-vdW-DF2": {"program": "VASP, shifted towards our DFT code", "charge": 0, "energy_eV": 2.4}, "agreement": {"on_the_sign": "they agree", "spread_eV": 0.77, "spread_as_percent_of_the_mean_size": 38}}, "explaining_quantities": {"about": "These are for the first supercell, and the charges that came out stable, except those whose energy is only an estimate. Each functional relaxes from the last one's structure, and stops once it's predicted to gain under 8 meV more (16 in r²SCAN, after its first step), so distances may be a few hundredths of an Å off its own minimum, or still the last one's. One k-point can split bonds that should be equal, by as much as 6% for a soft centre in a narrow gap, and so a splitting of that size doesn't show a real distortion. A guest's move off its site may be false too. Orbitals are Kohn–Sham ones at the supercell's one k-point, which misses the band edges, and count from that functional's own valence-band top with no correction for the cell's charge, so they aren't transition levels. The nearest atoms needn't all be bonded.", "host_band_edges_on_r²SCAN's_structure_with_the_mean_potentials_aligned": {"r²SCAN": {"valence_band_top_eV": 0.0, "conduction_band_bottom_eV": 1.94}, "HSE06": {"valence_band_top_eV": -0.29, "conduction_band_bottom_eV": 2.02}}, "host_static_permittivity_in_r²SCAN_principal_values": [10.0, 10.0, 10.0], "r²SCAN": {"moments_and_shares": "within VASP's atomic spheres", "nearest_atoms_of_the_replaced_atom_Å": {"P": [2.37, 2.37, 2.37, 2.37]}, "by_charge": {"0": {"nearest_atoms_Å": {"P": [2.35, 2.35, 2.35, 2.35]}, "guest_off_its_site_Å": 0.0, "largest_move_of_a_host_atom_Å": 0.02, "the_cell's_moment_μB": 5, "moment_on_the_guest_μB": 3.61, "highest_filled_orbital": {"eV": -0.18, "percent_on_the_guest": 21}, "lowest_empty_orbital": {"eV": 1.08, "percent_on_the_guest": 90}}, "-1": {"nearest_atoms_Å": {"P": [2.34, 2.34, 2.34, 2.34]}, "guest_off_its_site_Å": 0.0, "largest_move_of_a_host_atom_Å": 0.04, "the_cell's_moment_μB": 4, "moment_on_the_guest_μB": 3.24, "highest_filled_orbital": {"eV": 0.95, "percent_on_the_guest": 90}, "lowest_empty_orbital": {"eV": 1.83, "percent_on_the_guest": 92}}}}, "HSE06": {"moments_and_shares": "Hirshfeld's and Voronoi's, in our DFT code", "nearest_atoms_of_the_replaced_atom_Å": {"P": [2.37, 2.37, 2.37, 2.37]}, "by_charge": {"0": {"nearest_atoms_Å": {"P": [2.36, 2.36, 2.37, 2.37]}, "guest_off_its_site_Å": 0.0, "largest_move_of_a_host_atom_Å": 0.01, "the_cell's_moment_μB": 5, "moment_on_the_guest_μB": 3.89, "highest_filled_orbital": {"eV": -0.34, "percent_on_the_guest": 7}, "lowest_empty_orbital": {"eV": 1.85, "percent_on_the_guest": 55}}, "-1": {"nearest_atoms_Å": {"P": [2.38, 2.38, 2.38, 2.38]}, "guest_off_its_site_Å": 0.0, "largest_move_of_a_host_atom_Å": 0.04, "the_cell's_moment_μB": 4, "moment_on_the_guest_μB": 3.51, "highest_filled_orbital": {"eV": -0.02, "percent_on_the_guest": 14}, "lowest_empty_orbital": {"eV": 2.77, "percent_on_the_guest": 14}}}}, "DD-RSH-CAM": {"moments_and_shares": "Hirshfeld's and Voronoi's, in our DFT code", "nearest_atoms_of_the_replaced_atom_Å": {"P": [2.37, 2.37, 2.37, 2.37]}, "by_charge": {"0": {"nearest_atoms_Å": {"P": [2.4, 2.4, 2.4, 2.4]}, "guest_off_its_site_Å": 0.0, "largest_move_of_a_host_atom_Å": 0.04, "the_cell's_moment_μB": 5, "moment_on_the_guest_μB": 4.29, "highest_filled_orbital": {"eV": -0.42, "percent_on_the_guest": 4}, "lowest_empty_orbital": {"eV": 2.48, "percent_on_the_guest": 49}}, "-1": {"nearest_atoms_Å": {"P": [2.43, 2.43, 2.43, 2.43]}, "guest_off_its_site_Å": 0.0, "largest_move_of_a_host_atom_Å": 0.07, "the_cell's_moment_μB": 4, "moment_on_the_guest_μB": 3.74, "highest_filled_orbital": {"eV": -0.12, "percent_on_the_guest": 9}, "lowest_empty_orbital": {"eV": 3.0, "percent_on_the_guest": 3}}}}}, "structure": {"host": {"relaxed_in": "r²SCAN", "relaxed_by": "our DFT code", "cell": {"a": 5.473}, "sites": [["Ga", "1a", 0, 0, 0], ["Al", "3c", 0, 0.5, 0.5], ["P", "4e", 0.2502, 0.2502, 0.2502]], "starting_structure": "an ordered model of a disordered alloy, made by putting other elements into a structure from the Materials Project or the Crystallography Open Database and relaxing it with the learned potential PET-OMat"}, "defect_in_r²SCAN": {"supercell_vectors_Å": [[-5.473, -5.473, 5.473], [-5.473, 5.473, 5.473], [-5.473, 0.0, -10.945]], "the_16_nearest_atoms_from_the_guest_by_charge_Å": {"0": [["P", 1.35, -1.35, -1.36], ["P", -1.35, -1.36, 1.36], ["P", 1.36, 1.36, 1.35], ["P", -1.35, 1.36, -1.36], ["Al", -2.73, -2.73, -0.01], ["Al", 2.73, -2.73, 0.0], ["Al", -2.73, 0.01, 2.73], ["Al", 2.73, 0.0, 2.73], ["Al", 2.73, 0.01, -2.74], ["Al", -2.73, 0.0, -2.73], ["Al", -2.73, 2.74, 0.0], ["Ga", 0.0, 2.73, 2.73], ["Al", 2.73, 2.74, 0.0], ["Ga", 0.01, -2.74, 2.73], ["Ga", 0.01, 2.73, -2.74], ["Ga", 0.0, -2.74, -2.74]], "-1": [["P", 1.34, -1.37, -1.35], ["P", -1.35, -1.37, 1.35], ["P", 1.34, 1.36, 1.35], ["P", -1.34, 1.36, -1.35], ["Al", -2.71, 0.02, -2.72], ["Al", 2.71, 0.02, 2.72], ["Al", 2.71, -0.02, -2.72], ["Al", -2.71, -0.02, 2.72], ["Al", -2.72, 2.73, -0.02], ["Al", 2.72, 2.73, 0.02], ["Al", 2.72, -2.73, -0.02], ["Al", -2.72, -2.73, 0.02], ["Ga", 0.01, 2.73, 2.73], ["Ga", -0.01, 2.73, -2.73], ["Ga", -0.03, -2.74, 2.73], ["Ga", 0.03, -2.74, -2.73]]}}}, "notes": {"on all the methods": ["Charges from +3 to −3 were calculated, in a supercell of 48 atoms whose images lie 9.5 Å apart. There, at one mean-value k-point, away from Γ, VASP relaxed 55 defect structures with PBEsol, and then, with r²SCAN, the best at each charge that the defect held. A relaxation stops, often at its first step in the second functional, once it is predicted to gain under 4 meV more in the first or 8 meV in the second (16 after its first step), and that gain is counted. One that runs out of steps may have up to 50 meV left. The size correction (after Kumagai and Oba) uses a static permittivity of 10.0. Of the structures in PBEsol, 20 began from random distortions, at charges of +2, +1, 0, −1 and −2. Where PBEsol left other forms near the best there, the lowest few were relaxed in r²SCAN too. That stage found no clearly lower state that is counted.", "Only the nearest neighbours are listed, so longer bonds may be left out.", "Every value leaves out spin–orbit coupling, which in r²SCAN narrows the host's gap by 0.02 eV (1%).", "The host was relaxed with its symmetry kept. On a coarser k-mesh that both codes took, VASP's gap with the supercell's PAW files differs from our DFT code's in HSE06 by +0.003 eV (+0.1%), and in DD-RSH-CAM by +0.009 eV (+0.4%).", "DD-RSH-CAM's share of exact exchange comes from the electronic permittivity in r²SCAN, and wasn't made self-consistent. Fitted to the screening in the random-phase approximation on r²SCAN's bands, its inverse range is 1.24 Å⁻¹.", "The search can still miss a lower structure. In 91 settled defects of a random sample, twelve further random starting structures at each charge that they held lowered the least energy at some Fermi level by over 0.1 eV in 11, in r²SCAN's first supercell. The median of those falls was 0.4 eV (17% of the gap), and the largest 1.9 eV. Counting unstable charges too, 27 of 424 states fell by over 0.1 eV. This record's values include no such further random structures.", "To scale any error here, 0.1 eV is 4.3% of this crystal's gap in HSE06. The tests and other runs of ours that the methods' notes cite mostly used earlier builds of the programs."], "on r²SCAN": ["Aligned by the mean electrostatic potential, HSE06's valence-band top lies 0.29 eV below r²SCAN's, and its conduction-band bottom 0.08 eV above r²SCAN's, whose gap is 1.94 eV with the supercell's settings. Unless it is said below, a deep level stays put while those edges move, so its depth changes by that edge's shift.", "With r²SCAN, VASP also relaxed the states that are stable or nearly so in a larger supercell, of 96 atoms whose images lie 13.4 Å apart, and corrected them likewise. That changed their energies by −0.04 eV at 0, −0.02 eV at −1 and −0.07 eV at −2. One more state was run in that cell, but at a charge of +1, a carrier that was held in the first cell didn't stay localised there by our test, which can be too strict, so its energy is less sure. The results include those changes, while the structures and the relaxation that follows a capture are the first cell's. Any other charge takes the change of the nearest one that was repeated. Counting from the valence-band top, the first cell alone gave (0/−1) at 1.34 eV.", "No positive state was found to be stable in the gap (though +1 misses by under 0.01 eV).", "At a charge of −1, with four unpaired electrons and 94% of the atoms' spin on one Fe, it has 4 P at 2.34 Å, where Al had 4 P at 2.37 Å. At a charge of 0, with five unpaired electrons and 87% of the atoms' spin on one Fe, it has 4 P at 2.35 Å, where Al had 4 P at 2.37 Å.", "These energies put the crystal 3 meV per atom above its competing phases of other formulas, which is within the functional's error, so it is taken as level with them, which narrows the chemical potentials' range or fixes them.", "At a charge of −1 the defect can capture a hole from the valence-band top, which frees 1.36 eV. The atoms then move, by 0.8 amu^½ Å in mass-weighted distance, and give 0.10 eV to phonons, so the emission peaks at 1.26 eV. Of that relaxation, 0.05 eV is the correction for the cell's size, mostly for the ions' polarisation beyond it. The motion and its forces are only those within the cell. They relax too little within the cell for the phonons' energy to be told from noise, but by a classical estimate the band is 0.17 eV wide at half its height at 300 K. As it came, that energy is 40 meV, for a Huang–Rhys factor of 2.4, which is only for information. The two states' parabolas cross 4.0 eV up, which is the classical barrier to capture without light. Any error in HSE06's gap passes into these energies. This isn't the light of a transition within Fe's own d or f shells, which wasn't calculated. With so little relaxation the barrier can't be told from noise either. In our tests of an earlier version of this method in GaN, emission peaks were 0.15 to 0.9 eV too low, or 4 to 26% of its gap.", "Where Fe has a partly filled d or f shell, its levels are less sure, since r²SCAN misplaces such a shell.", "With the Fermi level at the valence-band top, the formation energy is 2.54 eV at a charge of +3. By these runs that charge is never stable, and in a larger cell the defect may not keep it.", "The chemical potentials rest on energies at 0 K in r²SCAN, by our DFT code, of the elements, the host and any competing phases, each relaxed within its symmetry and searched for lower magnetic states in small cells. Those phases were picked from lists of known and predicted crystals by earlier calculations and learned potentials' estimates, so one may have been missed. Unmeasured cells that seem to be only the host with a little of the guest weren't counted.", "The formation energy depends only on the difference between the two chemical potentials, and other pairs may give the same."], "on HSE06": ["Our DFT code then relaxed the perfect cell and nine of the defect's structures in HSE06, on the same lattice. The perfect cell's atoms hardly moved. The valence-band top and the gap of 2.31 eV are HSE06's by our DFT code for the crystal's own cell, whose atoms were relaxed likewise, but on a k-mesh and with its symmetry kept. That hardly changed the gap.", "At each structure's end our DFT code searched for a lower electronic state, with the net spin free. The atoms were held in that search, so it can miss a state that is lower only once they have moved. For the states that count it found none more than 0.03 eV lower.", "With r²SCAN, VASP also relaxed the states that are stable or nearly so in a larger supercell, of 96 atoms whose images lie 13.4 Å apart, and corrected them likewise. That changed their energies by −0.04 eV at 0, −0.02 eV at −1 and −0.07 eV at −2. One more state was run in that cell, but at a charge of +1, a carrier that was held in the first cell didn't stay localised there by our test, which can be too strict, so its energy is less sure. HSE06 wasn't run in that cell, and its energies at those charges are given the same changes. Any other charge takes the change of the nearest one that was repeated.", "As the Fermi level rises through the gap, the defect's charge goes from 0 to −1. (0/−1) lies 1.02 eV above the valence-band top and 1.29 eV below the conduction-band bottom. No positive state was found to be stable in the gap (though the crossing (+1/0) lies only 0.31 eV inside the valence band).", "Counting from the valence-band top, the study from r²SCAN's energies, in the same gap, has (0/−1) at 1.36 eV.", "At a charge of −1, with four unpaired electrons and 88% of the atoms' spin on one Fe, it has 4 P at 2.38 Å, where Al had 4 P at 2.37 Å. At a charge of 0, with five unpaired electrons and 78% of the atoms' spin on one Fe, it has 4 P at 2.37 Å, where Al had 4 P at 2.37 Å.", "The defect's own relaxation in HSE06 gained 0.11 eV at +3, 0.08 eV at +2, 0.03 eV at +1, 0.01 eV at 0, 0.04 eV at −1 and 0.04 eV at −2.", "At a charge of 0 the defect can capture an electron from the conduction-band bottom, which frees 1.29 eV. The atoms then move, by 0.8 amu^½ Å in mass-weighted distance, and give 0.13 eV to phonons, so the emission peaks at 1.16 eV. Of that relaxation, 0.06 eV is the correction for the cell's size, mostly for the ions' polarisation beyond it. The motion and its forces are only those within the cell. They relax too little within the cell for the phonons' energy to be told from noise, but by a classical estimate the band is 0.19 eV wide at half its height at 300 K. As it came, that energy is 44 meV, for a Huang–Rhys factor of 3.0, which is only for information. The two states' parabolas cross 2.5 eV up, which is the classical barrier to capture without light. Any error in HSE06's gap passes into these energies. This isn't the light of a transition within Fe's own d or f shells, which wasn't calculated. With so little relaxation the barrier can't be told from noise either. This hybrid's light, as it's calculated here, wasn't checked against measurement.", "Where Fe has a partly filled d or f shell, its levels are less sure, since its starting structures and spins come from semilocal functionals, and a hybrid too can misplace such a shell."], "on DD-RSH-CAM": ["Our DFT code then relaxed the perfect cell and nine of the defect's structures in DD-RSH-CAM, on the same lattice. The perfect cell's atoms moved by up to 0.01 Å, which gained 0.01 eV, and the defect's structures were given the same moves beforehand. The valence-band top and the gap of 2.46 eV are DD-RSH-CAM's by our DFT code for the crystal's own cell, whose atoms were relaxed likewise, but on a k-mesh and with its symmetry kept. That widened the gap by 0.01 eV. DD-RSH-CAM's share of exact exchange falls from 100% at short range to 13% at long range, which is the inverse of the crystal's electronic permittivity, and is half way between at 0.4 Å.", "At each structure's end our DFT code searched for a lower electronic state, with the net spin free. The atoms were held in that search, so it can miss a state that is lower only once they have moved. For the states that count it found none more than 0.03 eV lower.", "With r²SCAN, VASP also relaxed the states that are stable or nearly so in a larger supercell, of 96 atoms whose images lie 13.4 Å apart, and corrected them likewise. That changed their energies by −0.04 eV at 0, −0.02 eV at −1 and −0.07 eV at −2. One more state was run in that cell, but at a charge of +1, a carrier that was held in the first cell didn't stay localised there by our test, which can be too strict, so its energy is less sure. DD-RSH-CAM wasn't run in that cell, and its energies at those charges are given the same changes. Any other charge takes the change of the nearest one that was repeated.", "As the Fermi level rises through the gap, the defect's charge goes from 0 to −1. (0/−1) lies 1.18 eV above the valence-band top and 1.28 eV below the conduction-band bottom. No positive state was found to be stable in the gap (though the crossing (+1/0) lies only 0.32 eV inside the valence band).", "Counting from the valence-band top, the study from r²SCAN's energies, in HSE06's gap of 2.3 eV, has (0/−1) at 1.36 eV. That puts (0/−1) 0.95 eV below HSE06's conduction-band bottom.", "At a charge of −1, with four unpaired electrons and 94% of the atoms' spin on one Fe, it has 4 P at 2.43 Å, where Al had 4 P at 2.37 Å. At a charge of 0, with five unpaired electrons and 86% of the atoms' spin on one Fe, it has 4 P at 2.40 Å, where Al had 4 P at 2.37 Å.", "In DD-RSH-CAM some of the charge is in a band at a charge of −2, so that state is left out.", "The defect's own relaxation in DD-RSH-CAM gained 0.56 eV at +3, 0.37 eV at +2, 0.19 eV at +1, 0.05 eV at 0 and 0.16 eV at −1.", "At a charge of 0 the defect can capture an electron from the conduction-band bottom, which frees 1.28 eV. The atoms then move, by 0.9 amu^½ Å in mass-weighted distance, and give 0.15 eV to phonons, so the emission peaks at 1.13 eV. Of that relaxation, 0.06 eV is the correction for the cell's size, mostly for the ions' polarisation beyond it. The motion and its forces are only those within the cell. By the forces that set off that motion, the phonons' mean energy is 45 meV, and so the Huang–Rhys factor is 3.4. That makes the band 0.19 eV wide at half its height in the cold, and 0.23 eV at 300 K. The two states' parabolas cross 2.1 eV up, which is the classical barrier to capture without light. Any error in DD-RSH-CAM's gap passes into these energies. Stiff modes rule the phonons' mean energy, so the Huang–Rhys factor is a lower bound. This isn't the light of a transition within Fe's own d or f shells, which wasn't calculated. This hybrid's light, as it's calculated here, wasn't checked against measurement.", "Where Fe has a partly filled d or f shell, its levels are less sure, since its starting structures and spins come from semilocal functionals, and a hybrid too can misplace such a shell."]}, "run_times": ["HSE06 single point, with a search for lower states, in our DFT code, 2 runs (48 atoms): 295 to 389 s each on 8 vCPUs (Intel Xeon).", "HSE06 relaxation, with a search for lower states, in our DFT code, 10 runs (48 atoms): 138 to 1,377 s each on 8 vCPUs (AMD EPYC, Intel Xeon).", "HSE06 band edges of the host in our DFT code, 2 runs (8 atoms): 9 to 33 s each on 16 vCPUs (AMD EPYC, Intel Xeon).", "HSE06 relaxation of the host's own cell in our DFT code (8 atoms): 13 s on 8 vCPUs (AMD EPYC).", "DD-RSH-CAM single point, with a search for lower states, in our DFT code, 2 runs (48 atoms): 145 to 1,286 s each on 8 vCPUs (AMD EPYC, Intel Xeon).", "DD-RSH-CAM relaxation, with a search for lower states, in our DFT code, 10 runs (48 atoms): 147 to 3,644 s each on 8 vCPUs (AMD EPYC, Intel Xeon).", "DD-RSH-CAM band edges of the host in our DFT code, 2 runs (8 atoms): 9 to 14 s each on 16 vCPUs (AMD EPYC).", "DD-RSH-CAM relaxation of the host's own cell in our DFT code (8 atoms): 17 s on 8 vCPUs (AMD EPYC).", "HSE06 single point of a reference in our DFT code, 2 runs (1 atoms): 7 to 43 s each on 8 vCPUs (AMD EPYC).", "r²SCAN single point, with a search for lower states, in our DFT code, 3 runs (48 atoms): 29 to 196 s each on 8 vCPUs (AMD EPYC, Intel Xeon).", "r²SCAN single point of a reference in our DFT code, 2 runs (1 atoms): 3 to 4 s each on 8 vCPUs (AMD EPYC)."]}